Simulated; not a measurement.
{"formula": "Ru2Si3", "space_group": "Pbcn", "property": "point defect", "of": {"defect": "Ga on Si's site", "site": ["Si", "8d", 0.1328, 0.3972, 0.3964]}, "method": {"name": "DD-RSH-CAM supercell at one k-point, with the atoms relaxed from where r²SCAN left them after a search in PBEsol, and corrected for its size, with r²SCAN's changes of energy in a larger supercell of 160 atoms", "program": "VASP 6.6.1, with our DFT code for the band gap and the permittivities, and pydefect 0.10.1 for the correction", "known_error": "Four deep acceptors' levels were 0.4 to 1.2 eV deeper than measured; those tests had no larger supercell and no relaxation in the hybrid."}, "notes": ["This method can miss carriers that trap themselves on low-spin Co in its oxides, so it may miss one on Ru here, and a shallow level may in truth be deep.", "Only the nearest neighbours are listed, so longer bonds may be left out. An element's sites are numbered in the order in which the structure lists them.", "A shallow level's depth isn't the hybrid's own, since the model takes its mass and permittivity from the study in r²SCAN.", "The remaining notes are on the crystal's structure and ground state.", "In an intermetallic compound, boride, carbide or silicide of a transition metal, the gap in r²SCAN can be too wide as well as too narrow."], "caution": "Some of these results are doubtful; see the notes after them.", "structure": {"cell": {"a": 11.084, "b": 8.946, "c": 5.536}, "sites": [["Ru", "4c", 0, 0.0399, 0.25], ["Ru", "4c", 0, 0.5761, 0.25], ["Ru", "8d", 0.2456, 0.1877, 0.2372], ["Si", "8d", 0.0739, 0.2062, 0.9428], ["Si", "8d", 0.1328, 0.3972, 0.3964], ["Si", "8d", 0.1792, 0.0631, 0.5869]], "relaxed_in": "r²SCAN", "starting_structure": "a calculated one from the Materials Project"}, "values": {"host_band_gap_eV": 0.87, "stable_charges": [0, -1], "transition_levels": [{"charges": "0/-1", "above_valence_band_eV": 0.0, "below_conduction_band_eV": 0.87, "kind": "shallow acceptor"}]}, "ground_state": {"method": "r²SCAN", "program": "our DFT code", "energy_above_hull_meV_per_atom": 0, "magnetic_order": "none"}, "notes_on_the_results": {"notes": ["Charges from +1 to −1 were calculated, in a supercell of 80 atoms whose images lie 10.5 Å apart. There, at one mean-value k-point, away from Γ, VASP relaxed 38 defect structures with PBEsol, and then, with r²SCAN, the best at each charge that the defect held. A relaxation stops, often at its first step in the second functional, once it is predicted to gain under 4 meV more in the first or 8 meV in the second, and that gain is counted. One that runs out of steps may have up to 50 meV left. The size correction (after Kumagai and Oba) uses a static permittivity of 45 to 81 by axis. Each of three sites of Si had its own search through the charges. The numbers here are for the site Si2, on which the defect costs least in r²SCAN, to within 0.05 eV, at a charge of −1.", "VASP then relaxed the perfect cell and two of the defect's structures in DD-RSH-CAM, on the same lattice. The perfect cell's atoms moved by up to 0.02 Å, which gained 0.07 eV, and the defect's structures were given the same moves beforehand. The valence-band top is the perfect cell's highest level, moved by r²SCAN's step from its k-point to the true top. The gap of 0.87 eV is DD-RSH-CAM's by our DFT code on r²SCAN's structure, less the 0.01 eV by which relaxing narrowed it at the cell's k-point. DD-RSH-CAM's share of exact exchange falls from 100% at short range to 5% at long range, which is the inverse of the crystal's electronic permittivity, and is half way between at 0.3 Å. Where a band edge is made of d levels whose shell isn't full, DD-RSH-CAM's gap can be far too wide: by 1 to 3 eV in the monoxides from MnO to NiO (Liu et al., 2020, J. Phys.: Condens. Matter 32, 015502). In our tests it is 0.7 eV too wide in TiO₂, whose shell is empty, and in LiCoO₂, whose cobalt has no moment, it is 6.5 eV where HSE06 gives 4.2.", "With r²SCAN, VASP also relaxed the states that are stable or nearly so in a larger supercell, of 160 atoms whose images lie 14.2 Å apart, and corrected them likewise. That changed their energies by 0.00 eV at −1. DD-RSH-CAM wasn't run in that cell, and its energies at those charges are given the same changes.", "As the Fermi level rises through the gap, the defect's charge goes from 0 to −1. (0/−1) is shallow: no deeper state of its hole was found, and a hydrogen-like model with a calculated band mass of 0.3 free-electron masses binds it by under 0.01 eV. No positive state was found to be stable in the gap.", "Counting from the valence-band top, the study from r²SCAN's energies, in HSE06's gap of 1.1 eV, has (0/−1) shallow, under 0.01 eV from the valence-band top by a hydrogen-like model.", "At a charge of −1, it has 4 Ru at 2.41 to 2.55 Å and 3 Si at 2.74 to 2.89 Å, where Si had 4 Ru at 2.33 to 2.45 Å and 3 Si at 2.73 to 2.96 Å.", "In DD-RSH-CAM some of the charge is in a band at a charge of 0, so that state is left out.", "The defect's own relaxation in DD-RSH-CAM gained 0.01 eV at −1.", "The levels on the other sites are only for information, and are from r²SCAN's energies in the first supercell, counted from HSE06's valence-band top. On Si3 it costs 0.11 eV more in mid-gap, and has (0/−1) shallow, under 0.01 eV from the valence-band top by a hydrogen-like model. On Si1 it costs 0.17 eV more in mid-gap, and has (0/−1) shallow, under 0.01 eV from the valence-band top by a hydrogen-like model.", "These further numbers aren't settled. A state at a charge of 0 isn't counted, since some of the charge is in a band. If it is counted, then by DD-RSH-CAM's own states, at 0 and −1, (0/−1) lies 0.26 eV inside the valence band. The energy of so spread a hole depends on the cell. At its one k-point, the perfect crystal's highest filled level lies 0.44 eV below the valence-band top, and the hole gains up to 0.10 eV by exchange with itself.", "The remaining notes are on the crystal's structure and ground state.", "Learned potentials relaxed some other structures of this formula and put them higher, and DFT didn't calculate them, so one may still be lower."]}, "run_times": {"this_property": ["Our DFT code, r²SCAN DFPT permittivity and Born charges with their ground state (40 atoms, 90 k-points, further k-points of its own for the field's response): 7.2 min on 16 vCPUs (AMD EPYC).", "Our DFT code, RPA@r²SCAN dielectric matrix at one q-point with its ground state (40 atoms, 2 k-points, 2,290 empty bands, 100 eV screening cutoff): 2.4 min on 16 vCPUs (AMD EPYC).", "Our DFT code, DD-RSH-CAM single point (40 atoms, 45 k-points): 5.0 min on 32 vCPUs (AMD EPYC).", "Our DFT code, DD-RSH-CAM's screened stand-in single point with band energies (40 atoms, 45 k-points, bands at 4 k-points): 7.8 min on 32 vCPUs (AMD EPYC).", "Our DFT code, r²SCAN single point (40 atoms, 16 k-points): 28 s on 4 vCPUs (AMD EPYC).", "Our DFT code, HSE06 single point with band energies (40 atoms, 45 k-points, bands at 4 k-points): 5.8 min on 32 vCPUs (AMD EPYC).", "Our DFT code, r²SCAN single point with band energies (40 atoms, 32 k-points, bands at 4 k-points): 14 s on 16 vCPUs (AMD EPYC).", "Our DFT code, r²SCAN DFPT Γ-point phonons, permittivity and Born charges with their ground state (40 atoms, 90 k-points, further k-points of its own for the field's response): 9.1 min on 16 vCPUs (AMD EPYC).", "pydefect, finite-size charge corrections, 38 runs: 2 to 3 s each on 4 vCPUs, summing to 88 s.", "Its runs, timed or not, include those on the perfect crystal, and the semilocal search for the defect's structures."]}}